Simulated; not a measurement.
{"formula": "Sr0.917Ca0.083Ta2O6", "space_group": "Pnma", "property": "random alloy", "of": {"alloy": "Sr1-xCaxTa2O6", "x": 0.083}, "method": {"name": "r²SCAN on a special quasirandom cell of 108 atoms, at 0 K and without the entropy of mixing; the gap is HSE06's without spin–orbit coupling, self-consistent on one k-point, plus what a dense mesh adds in the end members, and with degenerate band edges averaged", "program": "The DFT code, and icet 4.0 for the arrangement"}, "notes": ["A point with no name holds a band edge of an end member, and in the alloy may lie on a valley's slope.", "The gap with spin–orbit coupling is HSE06's, less the 0.03 eV that the coupling takes from the end members' gaps in r²SCAN, in proportion.", "In our tests two codes' mixing energies differed by up to 1.3 meV per atom, which here would be 0.15 eV in the interaction parameter.", "The cell holds a single Ca atom, so it shows an isolated impurity and no clusters.", "The distances are means over each shared site's 8 nearest atoms.", "The formation energy is relative to fcc Sr (ferromagnetic in r²SCAN, unlike the real metal; the moments lower that metal by about 8 meV per Sr atom), fcc Ca, bcc Ta and O₂ molecules.", "Coordinates of k are in the reciprocal axes of the conventional cell."], "caution": "Some of these results are doubtful; see the notes after them.", "values": {"band_gap_eV": 4.88, "band_gap_with_spin_orbit_eV": 4.85, "gap_type": null, "valence_top_at": "Γ", "conduction_bottom_at": "Γ", "gaps_to_the_conduction_edge_at_other_points_eV": {"near k = (0, 0.25, 0)": 5.16}, "bowing_at_this_x_eV": 0.05, "end_members_gaps_in_this_structure_eV": {"SrTa2O6": 4.86, "CaTa2O6": 5.15}, "mixing_energy_meV_per_atom": 1.4, "interaction_parameter_eV_per_shared_site": 0.161, "formation_energy_eV_per_atom": -3.294, "density_g_per_cm3": 7.62, "volume_Å3_per_atom": 13.12, "volume_above_vegards_law_percent": 0.0, "mean_nearest_neighbour_distances_Å": {"Sr–O": 2.6, "Ca–O": 2.54}}, "structure": {"cell": {"a": 11.051, "b": 7.628, "c": 5.604}, "sites": [[{"Sr": 0.917, "Ca": 0.083}, "4c", 0.0395, 0.25, 0.0383], ["Ta", "8d", 0.1424, 0.5044, 0.5355], ["O", "4c", 0.146, 0.25, 0.4675], ["O", "4c", 0.3709, 0.25, 0.1401], ["O", "8d", 0.0242, 0.5341, 0.281], ["O", "8d", 0.2134, 0.05, 0.8596]], "relaxed_in": "r²SCAN", "starting_structure": "one between the relaxed SrTa2O6 and CaTa2O6, both begun in the structure of SrTa2O6, which is a measured one from the Crystallography Open Database"}, "ground_state": {"method": "r²SCAN", "program": "dft", "energy_above_hull_meV_per_atom": 1}, "notes_on_the_results": {"notes": ["The direct and indirect gaps are too close to tell which is the smaller.", "The structure is the supercell's average, in SrTa2O6's symmetry, and the atoms lie up to 0.06 Å from its sites. A learned potential took the relaxation's first steps, and DFT finished it."], "on_the_method": {"known_error": "In our tests on 35 oxides of early transition metals to which it gave over 4 eV, HSE06's gap was always wider than the measured one, mostly an edge of absorption, by 1.0 eV on average."}}, "run_times": {"this_property": ["The learned potential PET-MAD, first guess at the structure, which DFT may not use, 2 runs (36 atoms): 10 to 13 s each on 4 vCPUs (AMD EPYC).", "r²SCAN single point, 2 runs (36 atoms): 14 s (24 k-points, spin-polarised) and 14 s (90 k-points) on 16 vCPUs (AMD EPYC).", "r²SCAN single point (36 atoms, 18 k-points): 17 s on 4 vCPUs (AMD EPYC).", "r²SCAN relaxation (36 atoms, 24 k-points, 6 steps): 14 s on 16 vCPUs (AMD EPYC).", "r²SCAN single point with band energies (36 atoms, 24 k-points, bands at 58 k-points): 22 s on 16 vCPUs (AMD EPYC).", "r²SCAN single point with band energies (36 atoms, 24 k-points, bands at 4 k-points): 21 s on 4 vCPUs (AMD EPYC).", "r²SCAN+SOC single point with band energies (36 atoms, 18 k-points, bands at 12 k-points): 21 s on 16 vCPUs (AMD EPYC).", "r²SCAN single point, 3 runs (36 atoms, 24 k-points): from 27 s to 38 s (spin-polarised) on 4 vCPUs (AMD EPYC), summing to 94 s.", "r²SCAN single point, 2 runs (36 atoms): 12 s (24 k-points, spin-polarised) and 13 s (96 k-points) on 16 vCPUs.", "r²SCAN relaxation, 3 runs: from 13 s (36 atoms, 18 k-points, 6 steps) to 99 s (108 atoms, 2×2×2 k-mesh, 4 steps) on 16 vCPUs (AMD EPYC), summing to 2.1 min.", "r²SCAN single point with band energies, 3 runs: from 13 s (36 atoms, 24 k-points, bands at 11 k-points) to 21 s (36 atoms, 24 k-points, bands at 57 k-points) on 16 vCPUs, summing to 54 s.", "r²SCAN single point with band energies, 2 runs (36 atoms, 3 k-points, bands at 2 k-points): 12 to 13 s each on 4 vCPUs (AMD EPYC).", "The learned potential PET-MAD, relaxations of the shaken end members, with the choice of their supercell (108 atoms): 70 s on 4 vCPUs (AMD EPYC).", "HSE06 single point with band energies, 4 runs (36 atoms, bands at 2 k-points): from 30 s (18 k-points) to 43 s (3 k-points) on 16 vCPUs, summing to 2.3 min.", "icet and the learned potential PET-MAD, search for a special quasirandom structure, and its relaxation to start DFT from (108 atoms): 55 s on 4 vCPUs (AMD EPYC).", "r²SCAN+SOC single point with band energies, 2 runs (36 atoms, 3 k-points, bands at 2 k-points): 10 to 13 s each on 16 vCPUs (AMD EPYC).", "HSE06 single point with unfolded bands (108 atoms, 1 k-point, bands at 2 k-points): 16 min on 16 vCPUs (AMD EPYC).", "Together these used 6.5 vCPU-hours.", "Of these, the runs added for a random alloy's supercell (methods run: a learned potential, r²SCAN, HSE06, r²SCAN+SOC) used 6.4 vCPU-hours.", "A calculation may also rest on runs that weren't added for it.", "Its runs, timed or not, include those on its pure end members."]}}